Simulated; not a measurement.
{"title": "Infrared bands before and after a step. Condensation, on β-Si₃N₄(0001) with 6.0 NH₂ and 6.0 NH per nm²: first HfCl₄ binds at N–H and loses Cl as HCl; then NH₃ replaces the grafted group's Cl with NH₂, releasing HCl (three times); and in this step the grafted group loses NH₂ as NH₃ to another N–H", "sort": "condensation", "process": "Steps of this sort occur in a film's cross-linking during atomic layer deposition. These molecules and this surface are one of many combinations that were calculated for comparison, and need not be a working process.", "equation": "N–H* + N–Hf(NH₂)₃* → (N)₂Hf(NH₂)₂* + NH₃", "notation": "A star marks what is bound to the surface. The atoms before a grafted atom count the surface's hydrogens that its ligands have taken, and it may be bonded to more.", "surface": "β-Si₃N₄(0001) with 6.0 NH₂ and 6.0 NH per nm², carrying the product of N–H* + HfCl₄ → N–HfCl₃* + HCl, and then of N–HfCl₃* + NH₃ → N–HfCl₂(NH₂)* + HCl, and then of N–HfCl₂(NH₂)* + NH₃ → N–HfCl(NH₂)₂* + HCl, and then of N–HfCl(NH₂)₂* + NH₃ → N–Hf(NH₂)₃* + HCl. Its Hf atom is bonded to one N and two NH₂ of the face's own", "molecules": ["HfCl₄, hafnium tetrachloride", "NH₃, ammonia"], "series": [{"series": "on several surfaces: first HfCl₄ binds at X–H and loses Cl as HCl; then NH₃ replaces the grafted group's Cl with NH₂, releasing HCl (three times); and in this step the grafted group loses NH₂ as NH₃ to another X–H", "what_changes": "the surface", "here": "β-Si₃N₄(0001) with 6.0 NH₂ and 6.0 NH per nm²"}, {"series": "on β-Si₃N₄(0001) with 6.0 NH₂ and 6.0 NH per nm²: first MCl₄ binds at N–H and loses Cl as HCl; then NH₃ replaces the grafted group's Cl with NH₂, releasing HCl (three times); and in this step the grafted group loses NH₂ as NH₃ to another N–H", "what_changes": "the central atom M", "here": "Hf"}], "method": {"structures": "The slab was cut from the bulk crystal, with five atomic planes. Its lowest layers are held at the bulk's places, and their cut bonds are capped with H. Its top was annealed with the learned potential PET-MAD-S 1.6, and r²SCAN+rVV10 then chose among several forms. The cell has r²SCAN+rVV10's own lattice constants. The crystal's own narrow channels run straight through the slab, to its held back. A learned potential (or in a few steps a rule) proposed the step's product, and r²SCAN+rVV10 in our DFT code relaxed it and the surface before the step. Lower forms may exist. The periodic cell is 13.16 by 13.16 Å at 120°, with about 10 Å of vacuum along z. For this record each method relaxed all but the 60 held atoms again, in that same cell, by our quasi-Newton optimiser on VASP's forces, to 0.015 eV/Å unless a doubt says otherwise.", "dft": "Plane-wave PAW DFT in VASP 6.6.1, with a cutoff of 520 eV, the Γ point alone, Gaussian smearing of 0.01 eV, a dipole correction, and no spin unless a note says so. A value is r²SCAN+rVV10's unless it names another method.", "vibrations": "Each method's force constants are from central differences of its forces, at ±0.03 Å, or ±0.015 Å for an H on C, N, O, F or another H. Only the atoms whose positions are listed move: the added and the reacting groups, some other groups whose bond to H the step stretches, shortens or turns, and some of the atoms that hold them. The others are held in place, and atoms that a translation of the slab relates share their constants.", "bands": "A band gathers nearby modes with one assignment, and gives their summed intensity and their mean wavenumber, weighted by the intensities of r²SCAN+rVV10's modes. Another method's modes, and those with every moving H replaced by D, are matched by overlap, and left out where that is poor. Modes under 300 cm⁻¹ aren't given, nor the slab's own, nor most that are dark because like groups move out of phase. A band's coupling is the kinetic energy that the held neighbours would have as free masses, as a share of its own. It's stated from 4%, where the band is less sure, and the band is left out from 8%, or from 30% for a ligand's own motion. Some that are given still lie among the slab's own phonons, and would mix with them.", "assignments": "Our code makes the assignments, by each bond's share of the potential energy and the bends' kinetic energies. Shares are rough for bends, and for bonds in a ring or a bridge, so a name with a share under half is unsure too. “On” lists a group's bonded neighbours, and a dash says nothing of a bond's order. Symmetric and antisymmetric compare a bridge's bonds to like atoms, and otherwise the like bonds of the atom that is named first. A skeletal bend changes the directions of the named atom's bonds to heavy atoms. Its share is scaled down above 1100 cm⁻¹, where such motion is mostly recoil. A group is called hydrogen-bonded if its H points towards a C, N, O or F within 2.2 Å, and weakly so within 2.6 Å. Those limits are 2.3 and 2.9 Å for a heavier chalcogen or halogen, and 1.8 and 2.05 Å for a hydride. A force constant is the Cartesian one between the bond's two atoms, along the bond, and not a valence one.", "intensities": "An intensity is the usual double-harmonic one, per mole of cells, for only the named directions of the field. The normal one is from the slope of the whole cell's dipole, so it includes the slab's screening, and is that for a field in the vacuum. That slope is found from the forces in fields of ±0.1 V/Å in PBEsol, and otherwise from the displacements. The in-plane one sums both directions, from PBEsol's Born charges by perturbation theory, with no dipole correction. These are rough on so few k-points, and what their sum misses zero by is taken off the slab's own heavy atoms. ", "anharmonicity": "“With anharmonicity” is an estimate for stretches of H, which takes each bond as a Morse oscillator whose exponent is from DFT's forces at ±0.06 Å, with one exponent for all of a carbon's H. It's rough for hydrogen-bonded groups."}, "known_errors": ["Against 27 measured bands of groups on oxides and nitrides, mostly as powders or films, r²SCAN+rVV10's wavenumbers (with anharmonicity for stretches of H, and otherwise harmonic) are a median 1.5% off, or 27 cm⁻¹, with 11 too high. 25 are within 6%, and the worst is 9% off. Of 24 differences of 20 cm⁻¹ or more between like bands, 19 have the right sign, and their median error is 60%. 2 more measured bands couldn't be matched with a calculated one. 1 hadn't finished, and couldn't turn the verdict. That missed our marks, which were a median of 2.5%, nine in ten within 6%, four signs in five, and differences to 50%.", "Intensities weren't checked on surfaces. In 21 measured bands of 8 small gases, r²SCAN+rVV10's are a median 18% off, and lie between 0.7 and 1.6 times the measured ones, which are themselves unsure by 10 to 20%.", "The former's intensities of over 10 km/mol changed by a median of under 1% (at most 87%).", "The former's intensities of over 10 km/mol changed by a median 3% (at most 25%).", "Wavenumbers are unscaled, and are for this one structure at rest, with its periodic images moving in phase. Overtones, Fermi resonances, line widths, temperature, other conformers and sites, and coupling to groups that are held are all left out."], "before_the_step": {"moving_atoms": "HfSi₆N₁₁H₁₈", "modes_given": "50 of 108", "bands": [{"assignment": "antisymmetric N–H stretch of NH₂ on Si", "at": "N132", "modes": 1, "harmonic_per_cm": {"r²SCAN+rVV10": 3571, "rev-vdW-DF2": 3467, "PBEsol": 3495}, "with_anharmonicity_per_cm": 3413, "harmonic_with_D_per_cm": 2630, "normal_intensity_km_per_mol": {"r²SCAN+rVV10": 0.4, "rev-vdW-DF2": 0.4, "PBEsol": 1.2}, "bond_Å": {"r²SCAN+rVV10": 1.013, "rev-vdW-DF2": 1.023, "PBEsol": 1.023}, "force_constant_eV_per_Å2": 41.4}, {"assignment": "antisymmetric N–H stretch of NH₂ on Hf", "at": "N160 N163 N166", "modes": 3, "harmonic_per_cm": {"r²SCAN+rVV10": 3561, "rev-vdW-DF2": 3455, "PBEsol": 3484}, "range_per_cm": [3553, 3574], "with_anharmonicity_per_cm": 3402, "harmonic_with_D_per_cm": 2621, "bond_Å": {"r²SCAN+rVV10": 1.013, "rev-vdW-DF2": 1.023, "PBEsol": 1.023}, "force_constant_eV_per_Å2": 41.3}, {"assignment": "free N–H stretch of hydrogen-bonded NH₂ on Hf and Si", "at": "N133", "modes": 1, "harmonic_per_cm": {"r²SCAN+rVV10": 3558, "rev-vdW-DF2": 3442, "PBEsol": 3468}, "with_anharmonicity_per_cm": 3397, "harmonic_with_D_per_cm": 2613, "bond_Å": {"r²SCAN+rVV10": 1.011, "rev-vdW-DF2": 1.021, "PBEsol": 1.021}, "force_constant_eV_per_Å2": 41.7}, {"assignment": "free N–H stretch of hydrogen-bonded NH₂ on Si", "at": "N151", "modes": 1, "harmonic_per_cm": {"r²SCAN+rVV10": 3558, "rev-vdW-DF2": 3438, "PBEsol": 3446}, "with_anharmonicity_per_cm": 3397, "harmonic_with_D_per_cm": 2609, "bond_Å": {"r²SCAN+rVV10": 1.011, "rev-vdW-DF2": 1.022, "PBEsol": 1.023}, "force_constant_eV_per_Å2": 42.0}, {"assignment": "free N–H stretch of hydrogen-bonded NH₂ on Si", "at": "N150", "modes": 1, "harmonic_per_cm": {"r²SCAN+rVV10": 3522, "rev-vdW-DF2": 3412, "PBEsol": 3438}, "with_anharmonicity_per_cm": 3363, "harmonic_with_D_per_cm": 2583, "normal_intensity_km_per_mol": {"r²SCAN+rVV10": 0.2, "rev-vdW-DF2": 0.2, "PBEsol": 0.0}, "bond_Å": {"r²SCAN+rVV10": 1.015, "rev-vdW-DF2": 1.024, "PBEsol": 1.024}, "force_constant_eV_per_Å2": 40.7}, {"assignment": "symmetric N–H stretch of NH₂ on Hf", "at": "N160 N163 N166", "modes": 3, "harmonic_per_cm": {"r²SCAN+rVV10": 3476, "rev-vdW-DF2": 3373, "PBEsol": 3397}, "range_per_cm": [3467, 3486], "with_anharmonicity_per_cm": 3317, "harmonic_with_D_per_cm": 2514, "normal_intensity_km_per_mol": {"r²SCAN+rVV10": 0.3, "rev-vdW-DF2": 0.4, "PBEsol": 0.3}, "bond_Å": {"r²SCAN+rVV10": 1.014, "rev-vdW-DF2": 1.023, "PBEsol": 1.023}, "force_constant_eV_per_Å2": 41.3}, {"assignment": "free N–H stretch of hydrogen-bonded NH₂ on Hf and Si", "at": "N143", "modes": 1, "harmonic_per_cm": {"r²SCAN+rVV10": 3475, "rev-vdW-DF2": 3365, "PBEsol": 3397}, "with_anharmonicity_per_cm": 3318, "harmonic_with_D_per_cm": 2543, "bond_Å": {"r²SCAN+rVV10": 1.018, "rev-vdW-DF2": 1.028, "PBEsol": 1.028}, "force_constant_eV_per_Å2": 39.4}, {"assignment": "symmetric N–H stretch of NH₂ on Si", "at": "N132", "modes": 1, "harmonic_per_cm": {"r²SCAN+rVV10": 3471, "rev-vdW-DF2": 3367, "PBEsol": 3379}, "with_anharmonicity_per_cm": 3311, "harmonic_with_D_per_cm": 2511, "bond_Å": {"r²SCAN+rVV10": 1.014, "rev-vdW-DF2": 1.024, "PBEsol": 1.025}, "force_constant_eV_per_Å2": 41.0}, {"assignment": "N–H stretch of hydrogen-bonded NH on two Si", "at": "N100", "modes": 1, "harmonic_per_cm": {"r²SCAN+rVV10": 3402, "rev-vdW-DF2": 3200, "PBEsol": 2979}, "with_anharmonicity_per_cm": 3224, "harmonic_with_D_per_cm": 2487, "bond_Å": {"r²SCAN+rVV10": 1.019, "rev-vdW-DF2": 1.034, "PBEsol": 1.049}, "force_constant_eV_per_Å2": 38.4, "hydrogen_bond": "2.09 Å from H to N"}, {"assignment": "N–H stretch of hydrogen-bonded NH₂ on Hf and Si", "at": "N133", "modes": 1, "harmonic_per_cm": {"r²SCAN+rVV10": 3372, "rev-vdW-DF2": 3239, "PBEsol": 3119}, "with_anharmonicity_per_cm": 3198, "harmonic_with_D_per_cm": 2446, "bond_Å": {"r²SCAN+rVV10": 1.021, "rev-vdW-DF2": 1.033, "PBEsol": 1.042}, "force_constant_eV_per_Å2": 37.7, "hydrogen_bond": "2.06 Å from H to N"}, {"assignment": "N–H stretch of hydrogen-bonded NH₂ on Si", "at": "N150", "modes": 1, "harmonic_per_cm": {"r²SCAN+rVV10": 3338, "rev-vdW-DF2": 3218, "PBEsol": 3151}, "with_anharmonicity_per_cm": 3154, "harmonic_with_D_per_cm": 2426, "bond_Å": {"r²SCAN+rVV10": 1.023, "rev-vdW-DF2": 1.034, "PBEsol": 1.041}, "force_constant_eV_per_Å2": 37.4, "hydrogen_bond": "2.16 Å from H to N"}, {"assignment": "N–H stretch of hydrogen-bonded NH₂ on Hf and Si", "at": "N143", "modes": 1, "harmonic_per_cm": {"r²SCAN+rVV10": 3262, "rev-vdW-DF2": 3143, "PBEsol": 3090}, "with_anharmonicity_per_cm": 3082, "harmonic_with_D_per_cm": 2370, "bond_Å": {"r²SCAN+rVV10": 1.03, "rev-vdW-DF2": 1.041, "PBEsol": 1.047}, "force_constant_eV_per_Å2": 34.6, "hydrogen_bond": "2.08 Å from H to N"}, {"assignment": "N–H stretch of hydrogen-bonded NH₂ on Si", "at": "N151", "modes": 1, "harmonic_per_cm": {"r²SCAN+rVV10": 3229, "rev-vdW-DF2": 3114, "PBEsol": 3041}, "with_anharmonicity_per_cm": 3013, "harmonic_with_D_per_cm": 2354, "bond_Å": {"r²SCAN+rVV10": 1.026, "rev-vdW-DF2": 1.037, "PBEsol": 1.046}, "force_constant_eV_per_Å2": 35.9, "hydrogen_bond": "2.01 Å from H to N"}, {"assignment": "N–H stretch of hydrogen-bonded NH on two Si", "at": "N103", "modes": 1, "harmonic_per_cm": {"r²SCAN+rVV10": 3126, "rev-vdW-DF2": 2986, "PBEsol": 2871}, "with_anharmonicity_per_cm": 2898, "harmonic_with_D_per_cm": 2288, "bond_Å": {"r²SCAN+rVV10": 1.033, "rev-vdW-DF2": 1.045, "PBEsol": 1.055}, "force_constant_eV_per_Å2": 32.8, "hydrogen_bond": "1.84 Å from H to N"}, {"assignment": "scissor of NH₂ on Si", "at": "N132 N150 N151", "share_percent": 69, "mixed_with": "scissor of NH₂ on Hf (17%)", "modes": 3, "harmonic_per_cm": {"r²SCAN+rVV10": 1577, "rev-vdW-DF2": 1532, "PBEsol": 1507}, "range_per_cm": [1555, 1586], "harmonic_with_D_per_cm": 1173}, {"assignment": "scissor of NH₂ on Hf and Si", "at": "N133 N143", "share_percent": 48, "mixed_with": "scissor of NH₂ on Hf (31%); scissor of NH₂ on Si (18%)", "modes": 2, "harmonic_per_cm": {"r²SCAN+rVV10": 1574, "rev-vdW-DF2": 1530, "PBEsol": 1507}, "range_per_cm": [1563, 1595], "harmonic_with_D_per_cm": 1163, "normal_intensity_km_per_mol": {"r²SCAN+rVV10": 0.2, "rev-vdW-DF2": 2.9, "PBEsol": 6.4}}, {"assignment": "scissor of NH₂ on Hf", "at": "N160 N163 N166", "share_percent": 59, "mixed_with": "scissor of NH₂ on Hf and Si (25%)", "modes": 3, "harmonic_per_cm": {"r²SCAN+rVV10": 1545, "rev-vdW-DF2": 1503, "PBEsol": 1475}, "range_per_cm": [1534, 1569], "by_field_per_cm": {"normal": 1565, "in_plane": 1537}, "harmonic_with_D_per_cm": 1141}, {"assignment": "bend of NH on two Si", "at": "N103", "modes": 1, "harmonic_per_cm": {"r²SCAN+rVV10": 1272, "rev-vdW-DF2": 1253, "PBEsol": 1251}, "harmonic_with_D_per_cm": 1022, "normal_intensity_km_per_mol": {"r²SCAN+rVV10": 0.0, "rev-vdW-DF2": 0.0, "PBEsol": 0.1}}, {"assignment": "bend of NH on two Si", "at": "N100", "modes": 1, "harmonic_per_cm": {"r²SCAN+rVV10": 1187, "rev-vdW-DF2": 1183, "PBEsol": 1208}, "normal_intensity_km_per_mol": {"r²SCAN+rVV10": 1.4, "rev-vdW-DF2": 0.5, "PBEsol": 0.0}}, {"assignment": "antisymmetric Si–N stretch of N on Hf and two Si", "at": "N97", "share_percent": 66, "modes": 1, "harmonic_per_cm": {"r²SCAN+rVV10": 1053, "rev-vdW-DF2": 1021, "PBEsol": 1028}, "harmonic_with_D_per_cm": 1052, "bond_Å": {"r²SCAN+rVV10": 1.696, "rev-vdW-DF2": 1.706, "PBEsol": 1.704}, "force_constant_eV_per_Å2": 20.7}, {"assignment": "twist of NH₂ on Hf and Si", "at": "N143", "share_percent": 46, "mixed_with": "wag of NH₂ on Hf and Si (31%)", "modes": 1, "harmonic_per_cm": {"r²SCAN+rVV10": 1034, "rev-vdW-DF2": 1011, "PBEsol": 1009}}, {"assignment": "rock of NH₂ on Si", "at": "N150", "share_percent": 68, "modes": 1, "harmonic_per_cm": {"r²SCAN+rVV10": 975, "rev-vdW-DF2": 958, "PBEsol": 966}, "harmonic_with_D_per_cm": 752}, {"assignment": "wag of NH₂ on Hf and Si", "at": "N143", "share_percent": 50, "mixed_with": "twist of NH₂ on Hf and Si (23%)", "modes": 1, "harmonic_per_cm": {"r²SCAN+rVV10": 965, "rev-vdW-DF2": 949, "PBEsol": 931}}, {"assignment": "rock of NH₂ on Si", "at": "N151", "share_percent": 66, "modes": 1, "harmonic_per_cm": {"r²SCAN+rVV10": 925, "rev-vdW-DF2": 922, "PBEsol": 946}}, {"assignment": "twist of NH₂ on Hf and Si", "at": "N133", "share_percent": 49, "mixed_with": "rock of NH₂ on Hf and Si (15%)", "modes": 1, "harmonic_per_cm": {"r²SCAN+rVV10": 901, "rev-vdW-DF2": 887, "PBEsol": 909}, "normal_intensity_km_per_mol": {"r²SCAN+rVV10": 0.5, "rev-vdW-DF2": 4.5, "PBEsol": 14}}, {"assignment": "rock of NH₂ on Si", "at": "N132", "share_percent": 61, "mixed_with": "antisymmetric Si–N stretch of NH on two Si (16%)", "coupling_percent": 6, "modes": 1, "harmonic_per_cm": {"r²SCAN+rVV10": 878, "rev-vdW-DF2": 866, "PBEsol": 886}, "harmonic_with_D_per_cm": 707, "normal_intensity_km_per_mol": {"r²SCAN+rVV10": 0.1, "rev-vdW-DF2": 3.9, "PBEsol": 9.6}}, {"assignment": "Si–N stretch of NH₂ on Si", "at": "N150 N151", "share_percent": 57, "mixed_with": "motion of the slab's own bonds (17%)", "coupling_percent": 5, "modes": 2, "harmonic_per_cm": {"r²SCAN+rVV10": 859, "rev-vdW-DF2": 832, "PBEsol": 835}, "range_per_cm": [853, 865], "bond_Å": {"r²SCAN+rVV10": 1.719, "rev-vdW-DF2": 1.734, "PBEsol": 1.732}, "force_constant_eV_per_Å2": 20.7}, {"assignment": "symmetric Si–N stretch of N on Hf and two Si", "at": "N97", "share_percent": 24, "modes": 1, "harmonic_per_cm": {"r²SCAN+rVV10": 830, "rev-vdW-DF2": 815}, "bond_Å": {"r²SCAN+rVV10": 1.694, "rev-vdW-DF2": 1.705, "PBEsol": 1.702}, "force_constant_eV_per_Å2": 20.9}, {"assignment": "Si–N stretch of NH₂ on Si", "at": "N132", "share_percent": 63, "mixed_with": "motion of the slab's own bonds (16%)", "modes": 1, "harmonic_per_cm": {"r²SCAN+rVV10": 808}, "harmonic_with_D_per_cm": 766, "normal_intensity_km_per_mol": {"r²SCAN+rVV10": 0.2}, "bond_Å": {"r²SCAN+rVV10": 1.745, "rev-vdW-DF2": 1.758, "PBEsol": 1.754}, "force_constant_eV_per_Å2": 18.1}, {"assignment": "Si–N stretch of NH₂ on Hf and Si", "at": "N133 N143", "share_percent": 48, "modes": 3, "harmonic_per_cm": {"r²SCAN+rVV10": 791, "rev-vdW-DF2": 772, "PBEsol": 777}, "range_per_cm": [787, 793], "harmonic_with_D_per_cm": 706, "bond_Å": {"r²SCAN+rVV10": 1.766, "rev-vdW-DF2": 1.779, "PBEsol": 1.772}, "force_constant_eV_per_Å2": 15.7}, {"assignment": "wag of NH₂ on Hf and Si", "at": "N133", "share_percent": 37, "mixed_with": "skeletal bend at Si on four N (20%)", "coupling_percent": 5, "modes": 1, "harmonic_per_cm": {"r²SCAN+rVV10": 772, "rev-vdW-DF2": 754, "PBEsol": 757}, "normal_intensity_km_per_mol": {"r²SCAN+rVV10": 0.0, "rev-vdW-DF2": 5.0, "PBEsol": 3.2}}, {"assignment": "wag of NH₂ on Si", "at": "N150", "share_percent": 61, "coupling_percent": 8, "modes": 1, "harmonic_per_cm": {"r²SCAN+rVV10": 745, "rev-vdW-DF2": 733, "PBEsol": 744}}, {"assignment": "torsion of NH₂ on Si", "at": "N151", "share_percent": 37, "mixed_with": "wag of NH₂ on Si (25%)", "modes": 1, "harmonic_per_cm": {"r²SCAN+rVV10": 722, "rev-vdW-DF2": 725}, "normal_intensity_km_per_mol": {"r²SCAN+rVV10": 0.5, "rev-vdW-DF2": 0.1}}, {"assignment": "rock of NH₂ on Hf", "at": "N160", "share_percent": 61, "coupling_percent": 11, "modes": 1, "harmonic_per_cm": {"r²SCAN+rVV10": 630, "rev-vdW-DF2": 620, "PBEsol": 615}}, {"assignment": "antisymmetric Hf–N stretch of NH₂ on Hf", "at": "N160 N163 N166", "share_percent": 64, "coupling_percent": 6, "modes": 2, "harmonic_per_cm": {"r²SCAN+rVV10": 515, "rev-vdW-DF2": 507, "PBEsol": 511}, "range_per_cm": [494, 520], "by_field_per_cm": {"normal": 494, "in_plane": 516}, "bond_Å": {"r²SCAN+rVV10": 2.103, "rev-vdW-DF2": 2.111, "PBEsol": 2.1}, "force_constant_eV_per_Å2": 12.9}, {"assignment": "wag of NH₂ on Hf", "at": "N163 N166", "share_percent": 44, "coupling_percent": 13, "modes": 2, "harmonic_per_cm": {"r²SCAN+rVV10": 452, "rev-vdW-DF2": 457, "PBEsol": 472}, "range_per_cm": [451, 479], "by_field_per_cm": {"normal": 474, "in_plane": 451}, "harmonic_with_D_per_cm": 342}], "strongest_left_out_for_their_coupling": ["antisymmetric Si–N stretch of NH on two Si", "symmetric Si–N stretch of NH on two Si", "wag of NH₂ on Hf", "skeletal bend at NH on two Si", "symmetric Hf–N stretch of NH₂ on Hf", "skeletal bend at Si on four N"], "agreement": "PBEsol's wavenumbers lie a mean 2.7% below r²SCAN+rVV10's, and it agrees on the order of 98 of 104 pairs of bands 20 to 200 cm⁻¹ apart."}, "after_the_step": {"moving_atoms": "HfSi₆N₁₀H₁₅", "modes_given": "45 of 96", "bands": [{"assignment": "antisymmetric N–H stretch of weakly hydrogen-bonded NH₂ on Si", "at": "N150", "modes": 1, "harmonic_per_cm": {"r²SCAN+rVV10": 3615, "rev-vdW-DF2": 3506, "PBEsol": 3524}, "with_anharmonicity_per_cm": 3457, "harmonic_with_D_per_cm": 2667, "bond_Å": {"r²SCAN+rVV10": 1.01, "rev-vdW-DF2": 1.02, "PBEsol": 1.021}, "force_constant_eV_per_Å2": 42.3, "hydrogen_bond": "2.33 Å from H to N"}, {"assignment": "antisymmetric N–H stretch of NH₂ on Hf", "at": "N166", "modes": 1, "harmonic_per_cm": {"r²SCAN+rVV10": 3594, "rev-vdW-DF2": 3490, "PBEsol": 3520}, "with_anharmonicity_per_cm": 3436, "harmonic_with_D_per_cm": 2646, "normal_intensity_km_per_mol": {"r²SCAN+rVV10": 0.2, "rev-vdW-DF2": 0.3, "PBEsol": 0.4}, "in_plane_intensity_km_per_mol": {"PBEsol": 0.1}, "bond_Å": {"r²SCAN+rVV10": 1.011, "rev-vdW-DF2": 1.02, "PBEsol": 1.021}, "force_constant_eV_per_Å2": 42.0}, {"assignment": "antisymmetric N–H stretch of weakly hydrogen-bonded NH₂ on Hf and Si", "at": "N133", "modes": 1, "harmonic_per_cm": {"r²SCAN+rVV10": 3556, "rev-vdW-DF2": 3441, "PBEsol": 3470}, "with_anharmonicity_per_cm": 3396, "harmonic_with_D_per_cm": 2616, "bond_Å": {"r²SCAN+rVV10": 1.013, "rev-vdW-DF2": 1.023, "PBEsol": 1.024}, "force_constant_eV_per_Å2": 41.1}, {"assignment": "antisymmetric N–H stretch of NH₂ on Hf", "at": "N160", "modes": 1, "harmonic_per_cm": {"r²SCAN+rVV10": 3538, "rev-vdW-DF2": 3434, "PBEsol": 3467}, "with_anharmonicity_per_cm": 3379, "harmonic_with_D_per_cm": 2603, "normal_intensity_km_per_mol": {"r²SCAN+rVV10": 0.0, "rev-vdW-DF2": 0.0, "PBEsol": 0.0}, "in_plane_intensity_km_per_mol": {"PBEsol": 0.7}, "bond_Å": {"r²SCAN+rVV10": 1.016, "rev-vdW-DF2": 1.025, "PBEsol": 1.025}, "force_constant_eV_per_Å2": 40.6}, {"assignment": "symmetric N–H stretch of weakly hydrogen-bonded NH₂ on Si", "at": "N150", "modes": 1, "harmonic_per_cm": {"r²SCAN+rVV10": 3511, "rev-vdW-DF2": 3404, "PBEsol": 3397}, "with_anharmonicity_per_cm": 3353, "harmonic_with_D_per_cm": 2538, "normal_intensity_km_per_mol": {"r²SCAN+rVV10": 1.5, "rev-vdW-DF2": 0.9, "PBEsol": 0.0}, "bond_Å": {"r²SCAN+rVV10": 1.01, "rev-vdW-DF2": 1.02, "PBEsol": 1.021}, "force_constant_eV_per_Å2": 42.3, "hydrogen_bond": "2.33 Å from H to N"}, {"assignment": "antisymmetric N–H stretch of hydrogen-bonded NH₂ on Si", "at": "N132", "modes": 1, "harmonic_per_cm": {"r²SCAN+rVV10": 3509, "rev-vdW-DF2": 3397, "PBEsol": 3373}, "with_anharmonicity_per_cm": 3347, "harmonic_with_D_per_cm": 2578, "bond_Å": {"r²SCAN+rVV10": 1.016, "rev-vdW-DF2": 1.026, "PBEsol": 1.03}, "force_constant_eV_per_Å2": 39.8, "hydrogen_bond": "2.35 Å from H to N"}, {"assignment": "symmetric N–H stretch of NH₂ on Hf", "at": "N166", "modes": 1, "harmonic_per_cm": {"r²SCAN+rVV10": 3499, "rev-vdW-DF2": 3398, "PBEsol": 3421}, "with_anharmonicity_per_cm": 3340, "harmonic_with_D_per_cm": 2531, "normal_intensity_km_per_mol": {"r²SCAN+rVV10": 0.5, "rev-vdW-DF2": 0.1, "PBEsol": 1.1}, "in_plane_intensity_km_per_mol": {"PBEsol": 1.5}, "bond_Å": {"r²SCAN+rVV10": 1.012, "rev-vdW-DF2": 1.021, "PBEsol": 1.022}, "force_constant_eV_per_Å2": 41.7}, {"assignment": "antisymmetric N–H stretch of weakly hydrogen-bonded NH₂ on Hf and Si", "at": "N151", "modes": 1, "harmonic_per_cm": {"r²SCAN+rVV10": 3498, "rev-vdW-DF2": 3386, "PBEsol": 3407}, "with_anharmonicity_per_cm": 3338, "harmonic_with_D_per_cm": 2574, "bond_Å": {"r²SCAN+rVV10": 1.019, "rev-vdW-DF2": 1.029, "PBEsol": 1.031}, "force_constant_eV_per_Å2": 39.3, "hydrogen_bond": "2.25 Å from H to N"}, {"assignment": "symmetric N–H stretch of NH₂ on Hf", "at": "N160", "modes": 1, "harmonic_per_cm": {"r²SCAN+rVV10": 3453, "rev-vdW-DF2": 3350, "PBEsol": 3378}, "with_anharmonicity_per_cm": 3294, "harmonic_with_D_per_cm": 2497, "normal_intensity_km_per_mol": {"r²SCAN+rVV10": 0.5, "rev-vdW-DF2": 0.2, "PBEsol": 0.4}, "bond_Å": {"r²SCAN+rVV10": 1.016, "rev-vdW-DF2": 1.025, "PBEsol": 1.025}, "force_constant_eV_per_Å2": 40.5}, {"assignment": "N–H stretch of NH on Hf and Si", "at": "N143", "modes": 1, "harmonic_per_cm": {"r²SCAN+rVV10": 3449, "rev-vdW-DF2": 3344, "PBEsol": 3374}, "with_anharmonicity_per_cm": 3290, "harmonic_with_D_per_cm": 2518, "normal_intensity_km_per_mol": {"r²SCAN+rVV10": 0.0, "rev-vdW-DF2": 0.0, "PBEsol": 0.4}, "in_plane_intensity_km_per_mol": {"PBEsol": 0.1}, "bond_Å": {"r²SCAN+rVV10": 1.02, "rev-vdW-DF2": 1.029, "PBEsol": 1.03}, "force_constant_eV_per_Å2": 39.5}, {"assignment": "N–H stretch of weakly hydrogen-bonded NH on two Si", "at": "N100 N103", "modes": 2, "harmonic_per_cm": {"r²SCAN+rVV10": 3432, "rev-vdW-DF2": 3316, "PBEsol": 3280}, "range_per_cm": [3407, 3442], "with_anharmonicity_per_cm": 3265, "harmonic_with_D_per_cm": 2507, "bond_Å": {"r²SCAN+rVV10": 1.019, "rev-vdW-DF2": 1.029, "PBEsol": 1.033}, "force_constant_eV_per_Å2": 39.0, "hydrogen_bond": "2.49 Å from H to N"}, {"assignment": "symmetric N–H stretch of weakly hydrogen-bonded NH₂ on Hf and Si", "at": "N133 N151", "modes": 2, "harmonic_per_cm": {"r²SCAN+rVV10": 3427, "rev-vdW-DF2": 3314, "PBEsol": 3293}, "range_per_cm": [3415, 3431], "with_anharmonicity_per_cm": 3265, "harmonic_with_D_per_cm": 2481, "bond_Å": {"r²SCAN+rVV10": 1.018, "rev-vdW-DF2": 1.028, "PBEsol": 1.031}, "force_constant_eV_per_Å2": 39.4, "hydrogen_bond": "2.27 Å from H to N"}, {"assignment": "symmetric N–H stretch of hydrogen-bonded NH₂ on Si", "at": "N132", "share_percent": 70, "mixed_with": "N–H stretch of weakly hydrogen-bonded NH on two Si (27%)", "modes": 1, "harmonic_per_cm": {"r²SCAN+rVV10": 3426, "rev-vdW-DF2": 3311, "PBEsol": 3263}, "with_anharmonicity_per_cm": 3254, "bond_Å": {"r²SCAN+rVV10": 1.017, "rev-vdW-DF2": 1.027, "PBEsol": 1.032}, "force_constant_eV_per_Å2": 39.2, "hydrogen_bond": "2.13 Å from H to N"}, {"assignment": "scissor of NH₂ on Si", "at": "N132", "modes": 1, "harmonic_per_cm": {"r²SCAN+rVV10": 1614, "rev-vdW-DF2": 1573, "PBEsol": 1552}, "harmonic_with_D_per_cm": 1199}, {"assignment": "scissor of NH₂ on Hf and Si", "at": "N133 N151", "modes": 2, "harmonic_per_cm": {"r²SCAN+rVV10": 1559, "rev-vdW-DF2": 1514, "PBEsol": 1491}, "range_per_cm": [1553, 1568], "by_field_per_cm": {"normal": 1565, "in_plane": 1557}, "harmonic_with_D_per_cm": 1157}, {"assignment": "scissor of NH₂ on Hf", "at": "N160 N166", "mixed_with": "scissor of NH₂ on Hf and Si (15%)", "modes": 2, "harmonic_per_cm": {"r²SCAN+rVV10": 1538, "rev-vdW-DF2": 1495, "PBEsol": 1467}, "range_per_cm": [1535, 1541], "harmonic_with_D_per_cm": 1141}, {"assignment": "scissor of NH₂ on Si", "at": "N150", "modes": 1, "harmonic_per_cm": {"r²SCAN+rVV10": 1529, "rev-vdW-DF2": 1480, "PBEsol": 1438}, "harmonic_with_D_per_cm": 1151, "in_plane_intensity_km_per_mol": {"PBEsol": 2.0}}, {"assignment": "bend of NH on two Si", "at": "N100 N103", "modes": 2, "harmonic_per_cm": {"r²SCAN+rVV10": 1181, "rev-vdW-DF2": 1152, "PBEsol": 1138}, "range_per_cm": [1177, 1196], "by_field_per_cm": {"normal": 1194, "in_plane": 1180}, "harmonic_with_D_per_cm": 999}, {"assignment": "antisymmetric Si–N stretch of N on Hf and two Si", "at": "N97", "share_percent": 73, "modes": 1, "harmonic_per_cm": {"r²SCAN+rVV10": 1128, "rev-vdW-DF2": 1095, "PBEsol": 1108}, "harmonic_with_D_per_cm": 1128, "bond_Å": {"r²SCAN+rVV10": 1.674, "rev-vdW-DF2": 1.684, "PBEsol": 1.68}, "force_constant_eV_per_Å2": 23.4}, {"assignment": "bend of NH on Hf and Si", "at": "N143", "modes": 1, "harmonic_per_cm": {"r²SCAN+rVV10": 1039, "rev-vdW-DF2": 1018, "PBEsol": 1004}}, {"assignment": "twist of NH₂ on Hf and Si", "at": "N151", "share_percent": 55, "mixed_with": "rock of NH₂ on Si (17%)", "modes": 1, "harmonic_per_cm": {"r²SCAN+rVV10": 967, "rev-vdW-DF2": 951, "PBEsol": 957}, "harmonic_with_D_per_cm": 761}, {"assignment": "rock of NH₂ on Si", "at": "N132", "share_percent": 59, "mixed_with": "twist of NH₂ on Hf and Si (17%)", "modes": 1, "harmonic_per_cm": {"r²SCAN+rVV10": 952, "rev-vdW-DF2": 938, "PBEsol": 941}, "normal_intensity_km_per_mol": {"r²SCAN+rVV10": 0.5, "rev-vdW-DF2": 0.5, "PBEsol": 1.2}}, {"assignment": "twist of NH₂ on Hf and Si", "at": "N133", "share_percent": 24, "mixed_with": "rock of NH₂ on Hf and Si (15%)", "modes": 1, "harmonic_per_cm": {"r²SCAN+rVV10": 892, "rev-vdW-DF2": 873, "PBEsol": 872}}, {"assignment": "Si–N stretch of NH on Hf and Si", "at": "N143", "share_percent": 22, "mixed_with": "twist of NH₂ on Hf and Si (18%)", "modes": 1, "harmonic_per_cm": {"r²SCAN+rVV10": 886, "rev-vdW-DF2": 865, "PBEsol": 865}, "bond_Å": {"r²SCAN+rVV10": 1.727, "rev-vdW-DF2": 1.739, "PBEsol": 1.734}, "force_constant_eV_per_Å2": 17.5}, {"assignment": "rock of NH₂ on Si", "at": "N150", "share_percent": 43, "mixed_with": "Si–N stretch of NH₂ on Si (27%); motion of the slab's own bonds (16%)", "coupling_percent": 4, "modes": 1, "harmonic_per_cm": {"r²SCAN+rVV10": 884, "rev-vdW-DF2": 867, "PBEsol": 871}, "normal_intensity_km_per_mol": {"r²SCAN+rVV10": 0.9, "rev-vdW-DF2": 10, "PBEsol": 24}}, {"assignment": "wag of NH₂ on Hf and Si", "at": "N151", "share_percent": 62, "modes": 1, "harmonic_per_cm": {"r²SCAN+rVV10": 858, "rev-vdW-DF2": 848, "PBEsol": 844}, "normal_intensity_km_per_mol": {"r²SCAN+rVV10": 0.9, "rev-vdW-DF2": 19, "PBEsol": 0.8}}, {"assignment": "Si–N stretch of NH₂ on Si", "at": "N132 N150", "share_percent": 40, "mixed_with": "antisymmetric Si–N stretch of NH on two Si (26%)", "coupling_percent": 7, "modes": 3, "harmonic_per_cm": {"r²SCAN+rVV10": 856, "rev-vdW-DF2": 830, "PBEsol": 839}, "range_per_cm": [849, 866], "by_field_per_cm": {"normal": 852, "in_plane": 857}, "bond_Å": {"r²SCAN+rVV10": 1.718, "rev-vdW-DF2": 1.731, "PBEsol": 1.723}, "force_constant_eV_per_Å2": 21.2}, {"assignment": "symmetric Si–N stretch of N on Hf and two Si", "at": "N97", "share_percent": 33, "mixed_with": "Si–N stretch of NH on Hf and Si (30%)", "modes": 1, "harmonic_per_cm": {"r²SCAN+rVV10": 825, "rev-vdW-DF2": 803, "PBEsol": 810}, "bond_Å": {"r²SCAN+rVV10": 1.674, "rev-vdW-DF2": 1.684, "PBEsol": 1.68}, "force_constant_eV_per_Å2": 23.4}, {"assignment": "Si–N stretch of NH₂ on Hf and Si", "at": "N133", "modes": 1, "harmonic_per_cm": {"r²SCAN+rVV10": 812, "rev-vdW-DF2": 786, "PBEsol": 797}, "harmonic_with_D_per_cm": 779, "bond_Å": {"r²SCAN+rVV10": 1.751, "rev-vdW-DF2": 1.764, "PBEsol": 1.757}, "force_constant_eV_per_Å2": 18.0}, {"assignment": "Si–N stretch of NH₂ on Hf and Si", "at": "N151", "share_percent": 67, "modes": 1, "harmonic_per_cm": {"r²SCAN+rVV10": 761, "rev-vdW-DF2": 742, "PBEsol": 753}, "bond_Å": {"r²SCAN+rVV10": 1.781, "rev-vdW-DF2": 1.794, "PBEsol": 1.785}, "force_constant_eV_per_Å2": 14.6}, {"assignment": "wag of NH₂ on Si", "at": "N132", "share_percent": 42, "mixed_with": "Si–N stretch of NH₂ on Hf and Si (19%)", "modes": 1, "harmonic_per_cm": {"r²SCAN+rVV10": 745, "rev-vdW-DF2": 730, "PBEsol": 745}}, {"assignment": "wag of NH₂ on Hf and Si", "at": "N133", "coupling_percent": 5, "modes": 1, "harmonic_per_cm": {"r²SCAN+rVV10": 735, "rev-vdW-DF2": 727, "PBEsol": 716}}, {"assignment": "bend of NH on two Si", "at": "N100", "share_percent": 53, "coupling_percent": 6, "modes": 1, "harmonic_per_cm": {"r²SCAN+rVV10": 703, "rev-vdW-DF2": 694, "PBEsol": 692}}, {"assignment": "Hf–N stretch of NH₂ on Hf", "at": "N166", "share_percent": 51, "mixed_with": "motion of the slab's own bonds (16%)", "coupling_percent": 15, "modes": 1, "harmonic_per_cm": {"r²SCAN+rVV10": 578, "rev-vdW-DF2": 565, "PBEsol": 570}, "bond_Å": {"r²SCAN+rVV10": 2.069, "rev-vdW-DF2": 2.078, "PBEsol": 2.065}, "force_constant_eV_per_Å2": 15.8}, {"assignment": "antisymmetric Hf–N stretch of NH₂ on Hf", "at": "N160", "share_percent": 51, "mixed_with": "rock of NH₂ on Hf (30%)", "modes": 1, "harmonic_per_cm": {"r²SCAN+rVV10": 500, "rev-vdW-DF2": 490, "PBEsol": 483}, "bond_Å": {"r²SCAN+rVV10": 2.098, "rev-vdW-DF2": 2.108, "PBEsol": 2.1}, "force_constant_eV_per_Å2": 13.1}, {"assignment": "wag of NH₂ on Hf", "at": "N166", "share_percent": 63, "mixed_with": "bend of NH on Hf and Si (22%)", "coupling_percent": 9, "modes": 1, "harmonic_per_cm": {"r²SCAN+rVV10": 431, "rev-vdW-DF2": 432, "PBEsol": 429}, "harmonic_with_D_per_cm": 337, "normal_intensity_km_per_mol": {"r²SCAN+rVV10": 1.9, "rev-vdW-DF2": 1.4, "PBEsol": 1.7}}, {"assignment": "torsion of NH₂ on Hf", "at": "N160 N166", "share_percent": 50, "coupling_percent": 22, "modes": 2, "harmonic_per_cm": {"r²SCAN+rVV10": 415, "rev-vdW-DF2": 410, "PBEsol": 407}, "range_per_cm": [390, 422], "normal_intensity_km_per_mol": {"r²SCAN+rVV10": 1.3, "rev-vdW-DF2": 0.8, "PBEsol": 0.8}}], "strongest_left_out_for_their_coupling": ["bend of NH on two Si", "symmetric Si–N stretch of NH on two Si", "skeletal bend at Si on four N", "antisymmetric Si–N stretch of NH on two Si", "rock of NH₂ on Hf and Si", "wag of NH₂ on Si"], "agreement": "rev-vdW-DF2's wavenumbers lie a mean 2.5% below r²SCAN+rVV10's, and it agrees on the order of 155 of 155 pairs of bands 20 to 200 cm⁻¹ apart. PBEsol's wavenumbers lie a mean 2.5% below r²SCAN+rVV10's, and it agrees on the order of 153 of 155 pairs of bands 20 to 200 cm⁻¹ apart."}, "difference_spectrum": {"about": "r²SCAN+rVV10's harmonic spectrum of the moving groups alone, after the step less before, for a field along the normal, with Gaussian lines 20 cm⁻¹ wide at half height. These are its largest peaks above 1090 cm⁻¹ that come from the bands given, each as the km/mol of one line of the same height. A band that only shifts makes a loss beside a gain, though one of the two can be too low or too weak to be listed. Gases aren't included. Nor are any groups that were held, whose intensities can change by as much or more, as an adsorbate screens or turns them.", "peaks": [{"per_cm": 3503, "mostly": "antisymmetric N–H stretch of weakly hydrogen-bonded NH₂ on Hf and Si"}, {"per_cm": 3439, "mostly": "N–H stretch of weakly hydrogen-bonded NH on two Si"}, {"per_cm": 3401, "mostly": "N–H stretch of hydrogen-bonded NH on two Si"}, {"per_cm": 3372, "mostly": "N–H stretch of hydrogen-bonded NH₂ on Hf and Si"}, {"per_cm": 3338, "mostly": "N–H stretch of hydrogen-bonded NH₂ on Si"}, {"per_cm": 3262, "mostly": "N–H stretch of hydrogen-bonded NH₂ on Hf and Si"}, {"per_cm": 3229, "mostly": "N–H stretch of hydrogen-bonded NH₂ on Si"}, {"per_cm": 3126, "mostly": "N–H stretch of hydrogen-bonded NH on two Si"}, {"per_cm": 1576, "mostly": "scissor of NH₂ on Si"}, {"per_cm": 1537, "mostly": "scissor of NH₂ on Hf"}, {"per_cm": 1196, "mostly": "bend of NH on two Si"}, {"per_cm": 1128, "mostly": "antisymmetric Si–N stretch of N on Hf and two Si"}], "held_groups": "By PBEsol's forces in fields of ±0.1 V/Å, and with each bond as a local mode, the held bonds' stretches' summed normal intensity goes from 99 to 97 km/mol for 14 N–H."}, "run_times": ["r²SCAN+rVV10 relaxation in VASP, after a rough warm-up in PBEsol, 2 runs (164 to 168 atoms): 960 to 1,461 s each on 32 vCPUs (AMD EPYC).", "r²SCAN+rVV10 force constants and dipole derivatives by finite differences in VASP, after a rough warm-up in PBEsol, 27 runs (164 to 168 atoms): 1,527 to 14,393 s each on 32 vCPUs (AMD EPYC, Intel Xeon).", "rev-vdW-DF2 relaxation in VASP, after a rough warm-up in PBEsol, 2 runs (164 to 168 atoms): 1,728 to 2,717 s each on 16 vCPUs (AMD EPYC).", "rev-vdW-DF2 force constants and dipole derivatives by finite differences in VASP, after a rough warm-up in PBEsol, 23 runs (164 to 168 atoms): 1,402 to 12,068 s each on 16 vCPUs (AMD EPYC, Intel Xeon).", "PBEsol relaxation in VASP, after a rough warm-up in PBEsol, 2 runs (164 to 168 atoms): 1,658 to 1,947 s each on 16 vCPUs (AMD EPYC).", "PBEsol force constants and dipole derivatives by finite differences in VASP, after a rough warm-up in PBEsol, 23 runs (164 to 168 atoms): 667 to 6,436 s each on 16 vCPUs (AMD EPYC, Intel Xeon).", "PBEsol Born charges by perturbation theory in VASP, after a rough warm-up in PBEsol, 2 runs (164 to 168 atoms): 2,883 to 3,041 s each on 16 vCPUs (AMD EPYC, Intel Xeon).", "PBEsol forces in two fields along the normal in VASP, after a rough warm-up in PBEsol, 2 runs (164 to 168 atoms): 410 to 535 s each on 16 vCPUs (AMD EPYC)."]}